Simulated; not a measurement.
{"formula": "MnSbSe2I", "space_group": "C2/m", "property": "magnetic ordering temperature, exchange couplings and magnons", "method": {"name": "r²SCAN+rVV10 fit to collinear orders' energies, with a classical Monte Carlo", "program": "The DFT code and UppASD 6.0.2", "known_error": "On insulators in our tests, it came within a quarter of the measured ordering temperature for 8 of 17, and was mostly too high."}, "notes": ["These values belong to the calculated collinear order, which may well not be the real one, and another order would have others.", "The couplings are from the energies of collinear orders, with the relaxed crystal held. 12 runs were made, in cells of up to 20 atoms. The k-meshes have 20 to 40 points.", "The Curie–Weiss temperature is much rougher than an ordering temperature, and can have the wrong sign where couplings compete.", "With the same couplings, quantum spins S would have mean-field and Curie–Weiss temperatures (S + 1)/S times as large as these classical ones.", "For Cr, Mn, Fe and Ni, r²SCAN's couplings are about 1.2 to 2.2 times too strong (judging by Alaei et al., arXiv:2504.15764). Classical spins order too low, which partly hides that in the temperature.", "An element's sites are numbered as they come in the structure.", "The values leave out spin–orbit coupling.", "The remaining notes are on the crystal's structure and ground state.", "Without a U, the gap in r²SCAN+rVV10 of a compound with moments on an open d shell can be several times too narrow.", "With spin–orbit coupling a gap in r²SCAN+rVV10 is usually too narrow, so it needn't be nearer the real one than the gap without.", "r²SCAN+rVV10 can choose the wrong magnetic order, or give one to a crystal that really has none."], "caution": "Some of these results are doubtful; see the notes after them.", "structure": {"cell": {"a": 13.299, "b": 4.03, "c": 10.064, "beta": 91.69}, "sites": [["Mn", "2a", 0, 0, 0], ["Mn", "2c", 0, 0, 0.5], ["Sb", "4i", 0.2938, 0, 0.1849], ["Se", "4i", 0.072, 0, 0.7581], ["Se", "4i", 0.3626, 0, 0.9445], ["I", "4i", 0.3642, 0, 0.5745]], "relaxed_in": "r²SCAN+rVV10", "starting_structure": "a measured one from the Crystallography Open Database"}, "values": {"neel_temperature_K": null}, "ground_state": {"method": "r²SCAN+rVV10", "program": "dft", "energy_above_hull_meV_per_atom": 0, "magnetic_order": "antiferromagnetic"}, "notes_on_the_results": {"notes": ["The fit is too poor for any of the figures below to be given as a value. Such a misfit comes from couplings of more than two spins, from orbitals that are filled differently in different orders, or from longer couplings than could be fitted.", "They are fitted to E = −Σ J e·e over pairs of unit vectors, so a positive J favours parallel spins. There are 6 couplings, out to 6.9 Å, which take in those of longer bonds. Of the couplings, 4 are too small to tell from none, and taken as none. The fit misses the energies by 3.0 meV per spin, where those energies span 26 meV per spin. The spins are Mn1 5.0 and Mn2 5.0 μB, by the orders' net moments.", "The chief couplings in meV, each with the first atom's number of such neighbours and how their spins lie: Mn1–Mn2 −8.3 (2 at 5.03 Å, opposed); Mn1–Mn1 −5.2 (4 at 6.95 Å, half opposed).", "All of one atom's couplings add up to: Mn1 +16.6, Mn2 +16.6 meV. In such a sum each counts as positive where it favours this order. In the model, parallel spins lie 22 meV per spin above this order, with the structure held.", "Cooled in UppASD, the model ends in another collinear order, 5.2 meV per spin below this order. That gain is 38.7% of the cooled state's energy. In that state the Mn1–Mn1 pairs at 6.95 Å that are parallel in this order have a mean cosine of −1.00. The gain is under twice what the fit misses its own energies by, so it doesn't show which state is really lower.", "In a classical Monte Carlo (UppASD) the cooled state orders at 73 K, against 117 K in mean field. That state isn't the collinear order that was calculated. The Curie–Weiss temperature is −105 K.", "The remaining notes are on the crystal's structure and ground state.", "The ground state's band edges weren't searched for again with spin–orbit coupling, so its gap with that may be too wide."]}, "run_times": {"this_property": ["r²SCAN+rVV10 single point, 10 runs (20 atoms, spin-polarised): from 10 s to 18 s (both of those: 20 k-points) on 16 vCPUs (AMD EPYC), summing to 2.3 min.", "r²SCAN+rVV10 single point, 2 runs (10 atoms, 40 k-points, spin-polarised): 15 to 23 s each on 4 vCPUs (AMD EPYC).", "UppASD, classical Heisenberg Monte Carlo temperature scan with the model's ground state (4 spins and 8 couplings per cell, supercells of some thousands of spins): 20 s on 16 vCPUs (Intel Xeon).", "Together these used 44 vCPU-minutes."]}}